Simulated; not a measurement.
{"formula": "Bi2Te2S", "space_group": "R-3m", "property": "point defect", "of": {"defect": "interstitial H"}, "method": {"name": "r²SCAN+rVV10 supercell at one k-point, searched from several starting structures in PBEsol, corrected for its size, and set against HSE06's band edges", "program": "VASP 6.6.1, with our DFT code for the band edges and the permittivity, and pydefect 0.10.1 for the correction", "known_error": "Hydrogen's levels were 0.07 eV from measured ones on average in eight semiconductors; formation energies were 0.5 eV off for Schottky and Frenkel pairs, nearly all in halides, and a like calculation of neutral oxygen vacancies was 0.8 eV off."}, "notes": ["Charges from +1 to −1 were calculated, in a supercell of 50 atoms whose images lie 11.3 Å apart. There, at one mean-value k-point, away from Γ, VASP relaxed 13 defect structures with PBEsol, and then, with r²SCAN+rVV10, the best at each charge that the defect held. A relaxation stops, often at its first step in the second functional, once it is predicted to gain under 4 meV more in the first or 8 meV in the second, and that gain is counted. One that runs out of steps may have up to 50 meV left. The size correction (after Kumagai and Oba) uses a static permittivity of 16 to 84 by axis.", "H₂ is taken as no richer than at 1000 K and 1 bar, and all else is at 0 K. Steam and hydrogen's other gaseous compounds are counted only as solids at 0 K, so in a crystal that hydrogen reduces easily the true formation energy is higher.", "Only its likeliest places were calculated, so a lower one may have been missed. Only the nearest neighbours are listed, so longer bonds may be left out.", "The remaining notes are on the crystal's structure and ground state.", "The ground state's two gaps alone don't show whether spin–orbit coupling has inverted the bands.", "Without spin–orbit coupling, the gap in r²SCAN+rVV10 of a compound of Pb, Bi or Po can be far wider than the real one, as it is in PbTe and Bi₂Te₃.", "With spin–orbit coupling a gap in r²SCAN+rVV10 is usually too narrow, unless the bands are inverted, so it needn't be nearer the real one than the gap without."], "caution": "The crystal's structure or ground state is in some doubt; see the notes after the results.", "structure": {"cell": {"a": 4.256, "c": 30.538}, "sites": [["Bi", "6c", 0, 0, 0.3901], ["Te", "6c", 0, 0, 0.2185], ["S", "3a", 0, 0, 0]], "relaxed_in": "r²SCAN+rVV10", "starting_structure": "a measured one from the Crystallography Open Database"}, "values": {"host_band_gap_eV": 0.78, "stable_charges": [1, 0], "transition_levels": [{"charges": "+1/0", "above_valence_band_eV": 0.78, "below_conduction_band_eV": 0.0, "kind": "shallow donor"}], "formation_energy_with_fermi_level_at_valence_band_top_eV": {"+1": 0.98, "0": 1.76, "-1": 2.8}, "formation_energy_with_fermi_level_in_mid_gap_eV": 1.37, "growth_for_these_energies": {"favours_the_defect": "most", "chemical_potentials_from_elements_at_0_K_eV": {"H": -0.71}, "in_equilibrium_with": ["H₂ gas at 1000 K and 1 bar"]}}, "ground_state": {"method": "r²SCAN+rVV10", "program": "our DFT code", "energy_above_hull_meV_per_atom": 0, "magnetic_order": "none"}, "notes_on_the_results": {"notes": ["Aligned by the mean electrostatic potential, HSE06's valence-band top lies 0.16 eV below r²SCAN+rVV10's, and its conduction-band bottom 0.05 eV above r²SCAN+rVV10's, whose gap is 0.57 eV with the supercell's settings. These values leave out spin–orbit coupling, which narrows the ground state's gap by 0.41 eV. Unless it is said below, a deep level stays put while those edges move, so its depth changes by that edge's shift.", "The level (+1/0) is shallow: no deeper state of its electron was found by a search that began in PBEsol, and a hydrogen-like model with a calculated band mass of 0.14 free-electron masses binds it by under 0.01 eV. No negative state was found to be stable in the gap (though the crossing (+1/−1) lies only 0.13 eV inside the conduction band).", "At a charge of +1, it has 1 S at 1.38 Å.", "At a charge of −1 it or the atoms near it can rearrange, but the best such structure that was found misses being stable by 0.26 eV where it comes nearest: it has 2 Bi at 2.09 Å.", "The remaining notes are on the crystal's structure and ground state.", "Learned potentials relaxed some other structures of this formula and put them higher, and DFT didn't calculate them, so one may still be lower."]}, "run_times": {"this_property": ["Our DFT code, r²SCAN single point, 2 runs (5 atoms): 3 s (64 k-points) and 5 s (338 k-points) on 4 vCPUs (AMD EPYC).", "Our DFT code, r²SCAN single point with band energies, 3 runs (5 atoms): from 3 s (169 k-points, bands at 3 k-points) to 6 s (169 k-points, bands at 88 k-points) on 4 vCPUs, summing to 14 s.", "Our DFT code, HSE06 single point with band energies (5 atoms, 100 k-points, bands at 3 k-points): 28 s on 16 vCPUs (AMD EPYC).", "Our DFT code, r²SCAN DFPT Γ-point phonons, permittivity and Born charges with their ground state (5 atoms, 338 k-points, further k-points of its own for the field's response): 2.3 min on 4 vCPUs (Intel Xeon 6975P-C).", "pydefect, finite-size charge corrections, 13 runs: 2 to 3 s each on 4 vCPUs (Intel Xeon), summing to 28 s.", "Its runs, timed or not, include those on the perfect crystal, and any on an element, but not those behind its hull of competing phases."]}}